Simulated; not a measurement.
{"formula": "LiIn(IO3)4", "space_group": "P-1", "property": "band gap under pressure", "method": {"name": "r²SCAN+rVV10, from cells of slightly less and more volume with the shape and atoms relaxed, at 0 K", "program": "dft", "known_error": "In our tests of r²SCAN on nine mostly stiff crystals without moments, the gap's dE/d ln V was on average 1.0 eV from the measured one and its dE/dP 7 meV per GPa, though a soft crystal's error per GPa can be many times that."}, "notes": ["Its molecules, chains or layers are only weakly bound to one another, so the modulus, and any slope per GPa, is rough.", "The slopes leave out spin–orbit coupling, which can change them.", "The remaining notes are on the crystal's structure and ground state.", "The gap in r²SCAN+rVV10 is typically 20 to 30% too narrow, by our tests."], "caution": "Some of these results are doubtful; see the notes after them.", "structure": {"cell": {"a": 4.829, "b": 6.463, "c": 8.531, "alpha": 85.91, "beta": 89.75, "gamma": 88.94}, "sites": [["Li", "1a", 0, 0, 0], ["In", "1c", 0, 0.5, 0], ["I", "2i", 0.013, 0.7988, 0.6577], ["I", "2i", 0.4913, 0.7227, 0.2625], ["O", "2i", 0.1436, 0.7661, 0.8626], ["O", "2i", 0.2097, 0.0327, 0.6043], ["O", "2i", 0.2441, 0.6144, 0.5727], ["O", "2i", 0.2536, 0.2665, 0.8962], ["O", "2i", 0.2827, 0.5123, 0.1913], ["O", "2i", 0.2788, 0.9384, 0.1878]], "relaxed_in": "r²SCAN+rVV10", "starting_structure": "a calculated one from the Materials Project"}, "values": {"gap_slope_with_pressure_meV_per_GPa": -12.3, "gap_slope_with_log_volume_eV": 0.48, "least_direct_gap_slope_with_log_volume_eV": 0.26, "hydrostatic_bulk_modulus_GPa": 38.8}, "ground_state": {"method": "r²SCAN+rVV10", "program": "dft", "energy_above_hull_meV_per_atom": 0, "band_gap_eV": 3.76, "band_gap_with_spin_orbit_eV": 3.7, "magnetic_order": "none"}, "notes_on_the_results": {"notes": ["With 2% less and more volume (steps of 0.02 in ln V), and the shape and atoms relaxed, the pressure changes by +0.82 and −0.73 GPa, which is a bulk modulus of 38.8 GPa. Each 1% of volume changes a by 0.33%, b by 0.36% and c by 0.34%, and the angles too.", "The r²SCAN+rVV10 gap changes by −11 meV when squeezed and by +8 meV when stretched, so dE/d ln V is 0.48 eV and dE/dP is −12.3 meV per GPa.", "The least direct gap changes by −8 meV when squeezed and by +2 meV when stretched, so its dE/d ln V is 0.26 eV and its dE/dP is −6.8 meV per GPa. The two sides differ, so that slope is rough.", "A slope of under 1 eV in the volume is within the method's error, so even its sign is unsure."]}, "run_times": {"this_property": ["r²SCAN+rVV10 relaxation in a fixed cell, 11 runs (18 atoms, 144 k-points): from 24 s (1 step) to 58 s (7 steps) on 16 vCPUs (AMD EPYC), summing to 8.2 min.", "r²SCAN+rVV10 single point with band energies, 3 runs (18 atoms, 36 k-points, bands at 86 k-points): 11 to 13 s each on 16 vCPUs (AMD EPYC), summing to 36 s.", "Together these used 2.3 vCPU-hours."]}}